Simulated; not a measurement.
{"material": "amorphous Y₃₈Al₃₄Hf₂₈ oxynitride with 44% N", "nominal_atomic_percent": {"Al": 14.5, "Hf": 11.94, "N": 25.23, "O": 32.11, "Y": 16.21}, "how_its_cells_were_made": "The learned potential PET-MAD-S 1.6 cooled 6 melts of about 102 atoms (starting temperature 4300 to 4500 K) at 95 to 99 K/ps, with its pressure corrected to DFT's, to 45% of their starting temperature, and then to 300 K in a few ps. VASP, in r²SCAN+rVV10 without spin, then relaxed each glass's atoms and volume at 0 K. Springs kept the hot anions from pairing. So fast a quench leaves more disorder than a real glass has, and the composition may really crystallise or unmix.", "cell": "Number 4 of 6. One cell's values scatter about the glass's.", "atoms_in_the_cell": {"Al": 15, "Hf": 12, "N": 26, "O": 33, "Y": 17}, "structure": {"method": "A learned potential's quench, last relaxed in r²SCAN+rVV10 by our DFT code.", "cubic_cell_side_angstrom": 11.017, "positions_angstrom": {"Al": [[4.39, 7.04, 5.11], [7.67, 2.1, 0.43], [4.27, 0.83, 7.26], [8.8, 3.47, 9.27], [6.75, 3.29, 6.87], [4.75, 6.99, 0.11], [0.92, 3.66, 9.48], [2.45, 9.13, 10.68], [1.96, 3.46, 1.28], [10.18, 6.51, 3.93], [6.82, 10.68, 1.74], [0.85, 8.12, 8.58], [2.5, 1.01, 9.44], [1.63, 0.78, 1.04], [10.72, 6.22, 9.75]], "Hf": [[10.24, 0.51, 9.79], [9.0, 9.01, 8.0], [3.1, 6.6, 8.82], [6.37, 0.97, 9.31], [4.05, 3.5, 9.82], [4.33, 4.48, 3.05], [0.08, 3.74, 4.35], [2.78, 9.6, 6.29], [2.5, 1.7, 4.01], [10.69, 8.92, 0.54], [6.14, 5.89, 8.14], [6.67, 7.18, 2.6]], "N": [[5.93, 2.67, 10.91], [1.09, 2.44, 2.63], [10.33, 4.54, 9.08], [2.53, 4.36, 8.65], [10.21, 7.41, 8.34], [2.12, 7.83, 7.31], [3.91, 8.17, 10.06], [10.14, 5.29, 5.35], [1.66, 8.7, 1.32], [4.87, 5.58, 9.85], [3.59, 5.42, 4.79], [10.89, 0.28, 0.75], [5.78, 7.91, 4.28], [2.64, 2.27, 0.07], [1.62, 2.99, 5.46], [4.29, 1.52, 8.97], [0.72, 1.79, 9.07], [1.44, 6.84, 9.89], [6.16, 10.85, 0.03], [8.51, 6.58, 3.2], [0.53, 5.61, 3.02], [4.23, 2.46, 3.18], [3.34, 4.7, 1.35], [8.47, 1.63, 9.82], [2.86, 8.32, 4.6], [4.63, 10.33, 6.24]], "O": [[6.52, 7.04, 0.44], [2.48, 0.16, 7.74], [1.75, 11.0, 5.15], [7.84, 1.1, 1.9], [8.49, 8.53, 6.18], [10.88, 7.97, 4.65], [7.35, 10.7, 5.04], [2.77, 10.87, 10.85], [2.56, 0.12, 2.5], [9.17, 9.55, 10.14], [9.97, 10.85, 7.65], [10.15, 6.86, 0.3], [4.84, 7.0, 6.92], [7.14, 10.18, 8.38], [4.38, 7.24, 1.83], [7.36, 9.07, 2.03], [8.51, 3.67, 0.42], [10.12, 10.79, 4.12], [7.16, 5.16, 6.43], [0.76, 4.33, 0.28], [5.38, 10.88, 2.74], [7.6, 4.9, 9.22], [6.34, 1.47, 7.23], [3.98, 1.89, 5.87], [5.3, 3.95, 7.72], [10.09, 2.14, 5.29], [10.07, 8.95, 2.31], [9.37, 3.51, 3.08], [7.26, 7.6, 8.39], [6.98, 2.75, 5.14], [8.43, 3.11, 7.51], [0.89, 9.53, 9.67], [6.26, 5.03, 2.61]], "Y": [[6.63, 4.79, 0.22], [3.38, 3.89, 6.49], [9.94, 1.33, 2.7], [4.49, 1.22, 1.08], [5.66, 1.05, 4.65], [9.23, 5.57, 7.31], [0.69, 1.31, 6.73], [3.99, 9.11, 2.85], [8.49, 1.06, 6.3], [1.85, 6.42, 1.27], [6.3, 8.92, 6.43], [0.86, 9.56, 3.47], [8.72, 9.14, 4.07], [1.52, 6.66, 5.34], [7.0, 8.92, 10.34], [9.97, 4.95, 1.46], [7.88, 4.59, 4.3]]}}, "density": {"method": "The volume that VASP's r²SCAN+rVV10 gave after the learned potential's quench.", "known_error": "It was 4% from the measured density (root mean square) in 45 oxide glasses and dense films.", "g_per_cm3": 6.15}, "thermal_conductivity": {"method": "Calculated by the harmonic theory of Allen and Feldman, in r²SCAN+rVV10 without spin, by our plane-wave PAW DFT code. That relaxed the cell's atoms again at its volume, to 0.003 eV/Å, and found its force constants by perturbation theory, at 500 eV and Γ. They were interpolated to 4×4×4 wavevectors, with the long-ranged forces of the Born charges. A mode's diffusivity sums its couplings to the others by the heat flux, and we gave that sum's delta function a Gaussian's standard deviation of 1.2 meV, which is four spacings of the lower half of the modes. The modes have Bose–Einstein statistics, and the structure is frozen at every temperature. Anharmonicity, the long free paths of sound waves, any electrons' heat and a film's interfaces are left out.", "known_error": "It usually reads low, and it failed its check on films. For about 55 bulk oxide glasses at room temperature, it gave a median 0.8 of the measured value, and 0.65 to 1.1 for eight in ten. About a quarter of those were measured as diffusivities, which we multiplied by our own heat capacities. For 19 oxide and nitride films the median was 0.8 too, but that range was 0.5 to 1.6, and it predicted the changes between one laboratory's films no better than assuming none. In–Zn and In–Ga–Zn oxides read 0.45 to 0.75, and no oxide of Hf or Zr could be checked. Other temperatures are nearly unchecked, and the cold values can be much lower still, as Si₃N₄'s was at 100 K.", "at_300_k_w_per_m_k": 0.829, "along_x_y_and_z_at_300_k_w_per_m_k": [0.835, 0.859, 0.794], "by_temperature_w_per_m_k": {"100 K": 0.405, "150 K": 0.561, "200 K": 0.68, "250 K": 0.766, "300 K": 0.829, "400 K": 0.908, "500 K": 0.953, "600 K": 0.98}}, "dielectric_response": {"method": "Perturbation theory in r²SCAN+rVV10 by our DFT code, on a shifted 2×2×2 mesh, with the ions' part from the harmonic modes at Γ. One soft mode can dominate that part in a cell.", "known_error": "These weren't themselves checked against measurements. In 356 oxide cells both constants were a median 2% above those of a method in VASP, whose static constant erred by about 25% against measured oxides. That one was 1.6 to 1.8 times too high for five of nine films with much La or Zr, and only 0.4 to 0.6 of the four highest measured constants, those of Nb₂O₅, SrTa₂O₆, LaLuO₃ and a bismuth borate.", "electronic_dielectric_constant": 4.83, "static_dielectric_constant": 21.9, "mean_born_charges_e": {"Al": 2.69, "Hf": 4.46, "N": -2.93, "O": -2.49, "Y": 3.8}}, "run_times": ["r²SCAN+rVV10 relaxation, perturbation theory with a field and Allen–Feldman sums in our DFT code (103 atoms): 748 s on 16 vCPUs (AMD EPYC)."]}